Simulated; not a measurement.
{"formula": "Y5Ga3", "space_group": "P4/ncc", "property": "plasma frequency and Fermi velocity", "method": {"name": "r²SCAN", "program": "The DFT code and BoltzTraP2 26.3.1", "known_error": "In our tests on 28 metals, its plasma frequencies missed the measured ones by 13% in the median and were mostly too high, most of all in the magnets Fe and FeSn, at 1.7 and 2.6 times the measured."}, "notes": ["BoltzTraP2 interpolated the bands from 1183 irreducible k-points. The sums over the Fermi surface are at 300 K, without spin–orbit coupling. The plasma frequency is Drude's, unscreened. All electrons are taken to have one mean free path λ, which isn't calculated. Correlations that make electrons heavier are left out.", "These are the figures of the magnetic order that is given, and can change much with that order."], "caution": "The crystal's structure or ground state is in some doubt; see the notes after the results.", "structure": {"origin_choice": 2, "cell": {"a": 7.644, "c": 14.175}, "sites": [["Y", "4c", 0.25, 0.25, 0.2363], ["Y", "16g", 0.0878, 0.5726, 0.3961], ["Ga", "4c", 0.25, 0.25, 0.0044], ["Ga", "8f", 0.1282, 0.8718, 0.25]], "relaxed_in": "r²SCAN", "starting_structure": "a measured one from the Crystallography Open Database"}, "values": {"plasma_frequency_eV": 1.65, "rms_fermi_velocity_1e5_m_per_s": 1.95, "resistivity_times_mean_free_path_1e-16_ohm_m2": 38.6, "lowest_plasma_frequency_eV": 1.47, "highest_plasma_frequency_eV": 1.74, "resistivity_times_mean_free_path_along_best_axis_1e-16_ohm_m2": 35.4, "resistivity_times_mean_free_path_along_worst_axis_1e-16_ohm_m2": 47.0, "spin_polarisation_of_current_percent": -9}, "ground_state": {"method": "r²SCAN", "program": "dft", "energy_above_hull_meV_per_atom": 10, "magnetic_order": "ferromagnetic", "kind_of_order_is_decided_in_this_method": false}, "notes_on_the_results": {"notes": ["The plasma frequency is 1.74 eV in the ab plane and 1.47 along c, with a root mean square of 1.65.", "The resistivity times λ is 35.4 × 10⁻¹⁶ Ω m² in the ab plane and 47.0 along c, with a harmonic mean of 38.6.", "The mean plasma frequency is 1.11 eV for the majority spin and 1.22 eV for the minority spin, which add in squares. In these sums the two spins have 0.33 and 0.38 states per eV and atom, with root-mean-square velocities of 1.93 and 1.96 × 10⁵ m/s. With one relaxation time, the current's spin polarisation is 9%, in favour of the minority spin.", "The remaining notes are on the crystal's structure and ground state.", "The magnetic order is undecided, since the lowest states are too close to rank with confidence. DFT often gives a metal weak moments that the real one lacks, so this one's may not be real."]}, "run_times": {"this_property": ["r²SCAN single point with band energies, 14 runs (32 atoms, 128 k-points, spin-polarised): from 1.9 min (bands at 18 k-points) to 8.2 min (bands at 320 k-points) on 16 vCPUs (AMD EPYC), summing to 69 min.", "BoltzTraP2, band interpolation and Boltzmann transport, 6 runs (32 atoms): from 4 s (38 bands, 18 irreducible k-points) to 21 s (42 bands, 1,183 irreducible k-points) on 4 vCPUs (AMD EPYC), summing to 49 s.", "Together these used 18 vCPU-hours."]}}